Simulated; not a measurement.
{"formula": "Na4Np3ZrS8", "space_group": "R-3m", "property": "band gap", "method": {"name": "HSE06, without phonons or spin–orbit coupling", "program": "dft", "known_error": "In our tests HSE06 left no gap in two magnets that are measured to have one of about 1 eV or more."}, "notes": ["The calculation keeps the crystal's symmetry, so it could miss a gap that needs orbitals or charges to order, or atoms to pair.", "The remaining notes are on the crystal's structure and ground state.", "A partly filled 5f shell has several states in r²SCAN, and a calculation can end in one that is up to 0.1 eV per atom above the lowest, with another gap and another ranking of the magnetic orders. In our tests, r²SCAN's volumes for metals with moments on uranium, plutonium or americium ran from 6% too small to 15% too large.", "The ground state's moments on neptunium are the spins alone, without the orbital moments that spin–orbit coupling brings. The real moments on neptunium, and their order, may be quite different, and in many such metals they vanish.", "DFT can miss strong correlation in the 5f bands of neptunium, so the real states at the Fermi level may be quite different.", "r²SCAN can give a metal moments that are too large, or that the real one lacks, and can choose the wrong order."], "caution": "The crystal's structure or ground state is in some doubt; see the notes after the results.", "values": {"band_gap_eV": 0.0}, "structure": {"cell": {"a": 7.99, "c": 19.908}, "sites": [["Na", "3a", 0, 0, 0], ["Na", "9e", 0.5, 0, 0], ["Np", "9d", 0.5, 0, 0.5], ["Zr", "3b", 0, 0, 0.5], ["S", "6c", 0, 0, 0.2457], ["S", "18h", 0.158, 0.842, 0.5762]], "relaxed_in": "r²SCAN", "starting_structure": "a calculated one from the Alexandria database"}, "ground_state": {"method": "r²SCAN", "program": "dft", "energy_above_hull_meV_per_atom": 23, "band_gap_eV": 0.0, "band_gap_with_spin_orbit_eV": 0.0, "magnetic_order": "antiferromagnetic", "kind_of_order_is_decided_in_this_method": false}, "notes_on_the_results": {"notes": ["The remaining notes are on the crystal's structure and ground state.", "The magnetic order is undecided, since the lowest states are too close to rank with confidence.", "The Zr ions lie on a symmetry axis and, by a rough count from the net moment, may have their d level partly filled, and no run started from a Jahn–Teller distortion that alternates from ion to ion. So r²SCAN could have missed a gap that needs such a distortion, or an order of the orbitals or charges."]}, "run_times": {"this_property": ["HSE06 single point with band energies, 2 runs (32 atoms, 25 k-points, bands at 4 k-points, spin-polarised): 35 to 47 min each on 32 vCPUs (Intel Xeon).", "PBEsol+U single point, with its SCF unconverged (32 atoms, 4 k-points, spin-polarised): 2.5 min on 4 vCPUs (Intel Xeon).", "PBEsol+U single point, 3 runs (32 atoms, 4 k-points, spin-polarised): 30 s to 16 min each on 4 vCPUs (Intel Xeon), summing to 17 min.", "PBEsol+U search for the lowest filling of the orbitals (32 atoms, 4 k-points, spin-polarised, light settings): 2.0 min on 4 vCPUs (Intel Xeon).", "Together these used 45 vCPU-hours."]}}